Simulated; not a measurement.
{"formula": "La2NiO4", "space_group": "I4/mmm", "property": "dielectric response", "method": {"name": "PBEsol+U (U = 6.2 eV on Ni) perturbation theory, at 0 K, in its magnetic order and averaged over that order's domains", "program": "dft", "known_error": "In our tests of PBEsol on magnetic insulators, nearly all with a U, the electronic permittivity was typically 17% above the measured one (17 crystals, whose mean errors ran from 5 to 40%), and the static one typically 15% off, mostly too high, and at worst by about 43% (19, many measured at room temperature)."}, "notes": ["The indices and the reflectance, at normal incidence, hold well below the gap and above the vibrations, and the polarisability is by Clausius and Mossotti's relation. A single permittivity is a mean over directions, and the single index and the reflectance follow from the mean electronic permittivity. The principal indices are listed lowest first, and the birefringence is their spread.", "Tensors have x along a and y in the plane of a and b, and a Born tensor is that of the atom at its site's listed position, with a row for each direction of the field. An element's sites are numbered in the structure's order.", "The listed frequencies are harmonic, at Γ and transverse, with each degenerate set given once. Stability away from Γ wasn't calculated.", "The remaining notes are on the crystal's structure and ground state.", "A measured crystal that otherwise matches it is reported with a distortion to a lower symmetry, which the calculated one lacks.", "A real form can lie above another if it is made at high pressure or temperature. DFT can also misrank two forms, as r²SCAN puts rutile above anatase, and hcp Co above bcc.", "In our tests on oxides of divalent Mn or Ni, the gap in r²SCAN with a U was mostly too narrow, by up to 1.8 eV.", "r²SCAN+U can choose the wrong magnetic order, or give one to a crystal that really has none."], "caution": "The crystal's structure or ground state is in some doubt; see the notes after the results.", "values": {"static_permittivity": 49.9, "electronic_permittivity": 5.44, "ionic_permittivity": 44.4, "refractive_index": 2.33, "principal_refractive_indices": [2.294, 2.294, 2.408], "birefringence": 0.114, "reflectance_below_the_gap": 0.16, "electronic_polarisability_Å3_per_formula_unit": 13.2, "static_permittivity_tensor": [[61.8, 0, 0], [0, 61.8, 0], [0, 0, 26.0]], "electronic_permittivity_tensor": [[5.26, 0, 0], [0, 5.26, 0], [0, 0, 5.8]], "born_charges_e": [{"site": "La", "mean": 4.21, "tensor": [[3.88, 0, 0], [0, 3.88, 0], [0, 0, 4.87]]}, {"site": "Ni", "mean": 1.78, "tensor": [[1.75, 0, 0], [0, 1.75, 0], [0, 0, 1.83]]}, {"site": "O1", "mean": -2.46, "tensor": [[-2.65, 0, 0], [0, -2.36, 0], [0, 0, -2.38]]}, {"site": "O2", "mean": -2.64, "tensor": [[-2.25, 0, 0], [0, -2.25, 0], [0, 0, -3.41]]}], "infrared_active_frequencies_cm-1": [88, 153, 207, 250, 328, 498, 680], "permittivity_that_each_adds": [35.4, 0.03, 0.02, 6.53, 2.06, 0.17, 0.21], "other_optical_frequencies_cm-1": [62, 215, 234, 251, 438], "highest_polar_longitudinal_frequency_cm-1": 710}, "structure": {"cell": {"a": 3.887, "c": 12.509}, "sites": [["La", "4e", 0, 0, 0.3637], ["Ni", "2a", 0, 0, 0], ["O", "4c", 0, 0.5, 0], ["O", "4e", 0, 0, 0.1776]], "relaxed_in": "r²SCAN+U (U = 2.4 eV on Ni)", "starting_structure": "a calculated one from the Materials Project"}, "ground_state": {"method": "r²SCAN+U", "program": "dft", "energy_above_hull_meV_per_atom": 16, "magnetic_order": "antiferromagnetic"}, "notes_on_the_results": {"notes": ["Perturbation theory here doesn't take r²SCAN+U with spin, so the crystal was relaxed again in PBEsol+U, with a U of 6.2 eV on Ni. These results are for that crystal, and the structure that is given is the one from which it began. The new cell is 1.9% smaller, and its gap on the k-mesh is 1.70 eV.", "Of the 44.4 that the ions add to the mean permittivity, 35.4 comes from the vibration at 88 cm⁻¹ (kinetic energy 70% O and 21% La) and 6.53 from that at 250 cm⁻¹ (84% O and 11% La). The polar vibrations' mean frequency, weighted by what each adds and taken over inverse squares, is 97 cm⁻¹.", "The lowest optical vibration's kinetic energy is 91% La, and the highest one's 84% O and 16% Ni.", "The structure's symmetry forbids piezoelectricity.", "The remaining notes are on the crystal's structure and ground state.", "Another structure of this formula, a measured one (COD 1006044) in space group Cmce, lies 6 meV per atom below the crystal."]}, "run_times": {"this_property": ["PBEsol+U single point, 2 runs (14 atoms, spin-polarised): 12 s (75 k-points) and 16 s (200 k-points) on 4 vCPUs (AMD EPYC).", "PBEsol+U relaxation (14 atoms, 75 k-points, spin-polarised, 6 steps): 17 s on 16 vCPUs (AMD EPYC).", "PBEsol+U single point with band energies (14 atoms, 200 k-points, bands at 63 k-points, spin-polarised): 11 s on 16 vCPUs (AMD EPYC).", "PBEsol+U single point with band energies (14 atoms, 200 k-points, bands at 8 k-points, spin-polarised): 20 s on 4 vCPUs (AMD EPYC).", "PBEsol+U DFPT Γ-point phonons, permittivity and Born charges with their ground state (14 atoms, 96 k-points, spin-polarised): 4.5 min on 16 vCPUs (AMD EPYC).", "Together these used 83 vCPU-minutes."]}}